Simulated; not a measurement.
{"material": "amorphous SiO₂/largely crystalline HfO₂ with an oxide layer of 50% Gd and 50% Nb", "family": "dipole layers between amorphous silica and largely crystalline hafnia", "design": {"dopant": "Nb", "codopant": "Gd", "share": 50}, "added_cations_1e14_per_cm2": {"Gd": 3.63, "Nb": 3.63}, "method": "Learned potentials made this structure. NEP89 quenched the two films, and PET-MAD relaxed them, and then, with every mass set to 25 u, melted the middle of the stack at 5000 K, held it at 3200 K for 4.5 ps, cooled it to 1400 K in 9 ps and then to 100 K, and relaxed it. r²SCAN in VASP at 420 eV (PAW, Γ point, dipole correction) then relaxed it for up to 12 steps, towards 0.12 eV/Å. Atoms tagged 0 stayed where the potentials put them, and those tagged 2 moved as one body. A threshold shift is the vacuum step of a blank, which is the same stack with a layer of HfO₂, less this stack's. The learned potential is poor for open 4f shells, so it melted Y in place of Gd, and only the DFT relaxation tells the two apart. There Gd is trivalent, with its 4f electrons held in the core, so their levels are left out of the gap. Our DFT code has no PAW file of Eu, Gd or Yb with 4f in the core, so VASP calculated these cells. The undoped ones are our DFT code's.", "check_against_measurements": "This method missed its check: for six elements, differences between mean shifts were 0.32 V off, where 0.25 was allowed and predicting no change gives 0.44. That supports a large change's direction, and not its size. The other quantities are unchecked. Measured with Gd alone, in other stacks: about −0.35 V from a cap of unknown dose, though +0.11 V without the gate's silicon overlayer (Caraveo-Frescas et al., Applied Physics Letters, 2012). No measured shift was compared for Nb.", "limits": "There is no silicon channel, gate metal or fixed charge, and the layer was put at the interface by hand. The potentials have no explicit long-range electrostatics. PET-MAD's energies favour large dipoles more than r²SCAN's do, so it probably exaggerates differences between layers. The slab's free faces can set its gap. The melt's height is fixed by an assumed volume for each oxide, which the added thickness mostly repeats.", "note": "This is one small glass. Its step scatters from glass to glass by 0.6 to 1.2 V, depending on the layer, so only the mean of many is a prediction. A state's shares are of its weight inside VASP's PAW spheres, and another division would give other shares.", "zero_of_the_shifts": "The blank only adds HfO₂ to HfO₂, which should shift nothing, yet its vacuum step lies 0.26 ± 0.05 V from that of the stack with no layer, for an unknown cause. So the zero of these shifts is unsure by about that much, and those from the blank were mostly more negative than the measured ones. This layer's mean shift is negative from the blank and positive from the stack with no layer, so the calculation doesn't show which way it moves a threshold.", "threshold_shift_of_all_cells_V": {"mean": -0.213, "standard_error": 0.074, "cells": 127, "mean_from_the_stack_with_no_layer": 0.05}, "r2SCAN": {"vacuum_step_hafnia_less_silica_eV": -1.799, "slab_gap_eV": 3.289, "highest_filled_state_shares": {"O": 0.9, "Si": 0.0, "Hf": 0.05, "Gd": 0.04, "Nb": 0.01}, "lowest_empty_state_shares": {"O": 0.16, "Si": 0.0, "Hf": 0.03, "Gd": 0.01, "Nb": 0.79}, "threshold_shift_V": 0.628, "largest_force_left_eV_per_angstrom": 0.11, "dopants": {"Gd": {"effective_coordination_number": 4.94, "oxygen_bond_angstrom": 2.259, "share_of_its_oxygens_on_Si": 0.32, "share_of_its_oxygens_on_Hf": 0.45}, "Nb": {"effective_coordination_number": 4.69, "oxygen_bond_angstrom": 1.955, "share_of_its_oxygens_on_Si": 0.06, "share_of_its_oxygens_on_Hf": 0.53}}, "Si_O_Si_bridges": 45, "oxygens_on_one_Si": 6, "O_O_bonds": 0}, "structure_from_the_learned_potentials": {"cell_angstrom": [10.5, 10.5, 29.0], "elements": "O O O O O Si Si O O O O O O O Si O O Si O O O Si Si Si Si O O Si O O O Si O Si O O O O O O O Si O O O Si O Si O O Si Si O O Si O Si O O Si Si O O O Si O Si O O Si O Si Hf Hf Hf Hf Hf O O O O Hf O O Hf O Hf Hf Hf O O O O Hf O Hf O O O O O O O O O O O O O O O Hf Hf O Hf O Hf O O O Hf O Hf O O O O Hf O Hf O Hf Hf Hf O O O O O O O O O Hf O O O O O O Gd Gd O O O Nb O O O Nb O Gd Nb Nb Gd O O O", "tags": "111011110011111000011110100010110000011011011000010000010010110001100001212121212122212122111222111222212211211212212212111122111111212212212211111111111111111111111111", "positions_angstrom": [[4.516, 8.858, 12.51], [2.11, 7.407, 10.162], [4.444, 6.581, 10.839], [6.349, 4.383, 5.639], [6.905, 9.103, 8.961], [2.85, 6.157, 10.878], [1.76, 10.445, 14.68], [2.321, 6.003, 12.385], [3.03, 7.819, 5.992], [0.044, 4.913, 8.37], [10.452, 0.427, 9.68], [8.746, 4.77, 18.35], [7.061, 2.955, 12.485], [6.534, 5.273, 11.468], [3.352, 9.856, 12.094], [4.617, 9.996, 6.16], [5.6, 1.878, 5.646], [1.66, 4.864, 8.426], [2.139, 3.711, 7.394], [1.22, 1.265, 13.931], [7.018, 7.98, 11.216], [6.136, 3.677, 11.44], [2.46, 8.741, 9.341], [7.954, 4.515, 5.904], [6.07, 6.642, 10.748], [3.749, 8.804, 8.341], [10.024, 2.492, 7.325], [2.183, 3.877, 5.773], [6.265, 2.999, 9.94], [4.959, 3.397, 7.719], [8.1, 0.25, 10.721], [0.835, 2.323, 12.743], [3.728, 3.622, 5.343], [8.817, 10.15, 6.04], [9.662, 0.844, 5.308], [1.021, 2.878, 5.178], [1.15, 9.013, 8.338], [3.87, 1.976, 9.77], [6.431, 6.48, 9.177], [2.187, 6.271, 7.831], [3.847, 0.906, 12.24], [3.576, 2.253, 11.35], [5.723, 0.973, 8.118], [9.312, 8.606, 9.845], [2.697, 9.78, 10.605], [6.803, 7.678, 8.191], [1.872, 5.429, 5.364], [10.202, 9.527, 8.822], [5.679, 7.827, 7.022], [2.023, 2.596, 11.695], [5.149, 3.364, 6.091], [10.038, 2.383, 5.698], [9.385, 9.998, 7.541], [8.171, 4.303, 7.519], [5.798, 0.552, 6.536], [2.374, 4.866, 9.909], [9.48, 3.697, 8.267], [8.848, 3.365, 5.158], [9.993, 1.828, 11.924], [4.233, 8.568, 6.827], [7.817, 9.151, 10.306], [9.162, 2.8, 9.653], [7.244, 10.468, 6.157], [8.555, 5.945, 5.387], [9.135, 7.288, 6.106], [4.535, 3.473, 11.802], [5.219, 2.32, 8.901], [8.223, 7.359, 7.465], [0.26, 7.228, 6.284], [1.817, 6.752, 6.32], [8.934, 8.699, 5.305], [9.368, 1.351, 10.46], [0.88, 1.35, 23.406], [5.172, 4.859, 19.686], [3.474, 3.1, 22.321], [10.387, 8.32, 19.702], [8.722, 6.6, 22.298], [3.633, 3.093, 20.113], [2.358, 4.849, 22.026], [0.622, 9.68, 15.557], [7.603, 4.851, 22.013], [2.552, 3.111, 18.307], [4.845, 3.104, 23.795], [7.287, 10.095, 23.831], [6.139, 1.349, 23.417], [8.9, 10.026, 20.117], [3.475, 6.602, 22.318], [7.458, 3.19, 17.634], [8.72, 10.1, 22.297], [2.031, 3.098, 23.842], [6.236, 6.586, 19.98], [3.7, 8.25, 18.154], [6.23, 10.171, 19.918], [6.14, 4.85, 23.415], [10.089, 3.1, 23.773], [0.884, 4.848, 23.408], [6.574, 8.395, 14.044], [1.242, 4.641, 18.41], [8.89, 8.384, 14.609], [4.884, 1.356, 21.836], [4.885, 8.35, 21.834], [7.288, 6.6, 23.829], [2.03, 6.601, 23.835], [3.726, 10.084, 20.151], [7.604, 8.35, 22.01], [10.132, 1.354, 21.816], [6.207, 1.142, 17.731], [6.322, 5.116, 17.867], [10.132, 8.354, 21.818], [9.108, 8.357, 18.109], [3.786, 1.291, 18.154], [6.141, 8.348, 23.413], [7.627, 6.603, 18.456], [7.288, 3.101, 23.831], [0.883, 8.351, 23.406], [3.699, 6.566, 20.111], [3.473, 10.103, 22.318], [4.844, 10.103, 23.79], [8.184, 5.446, 13.836], [2.029, 10.101, 23.839], [4.695, 1.502, 16.334], [8.949, 6.649, 20.123], [5.12, 1.345, 19.724], [8.612, 1.498, 18.423], [10.09, 6.601, 23.772], [4.844, 6.602, 23.794], [1.013, 6.656, 19.862], [5.055, 8.366, 19.686], [5.663, 0.03, 15.177], [2.475, 6.567, 18.367], [6.218, 3.085, 19.61], [10.193, 4.95, 19.693], [8.721, 3.101, 22.298], [10.128, 1.261, 19.696], [2.356, 1.353, 22.023], [10.132, 4.849, 21.82], [5.654, 6.377, 15.332], [2.359, 8.354, 22.025], [4.882, 4.855, 21.835], [0.892, 10.024, 19.794], [10.088, 10.106, 23.772], [7.603, 1.35, 22.02], [6.501, 8.363, 18.164], [7.644, 10.12, 18.426], [5.689, 3.251, 16.238], [3.827, 4.516, 14.43], [3.18, 3.033, 16.413], [8.262, 10.096, 16.45], [1.138, 1.718, 18.458], [8.324, 6.743, 16.44], [4.512, 8.611, 14.596], [1.765, 5.313, 14.269], [1.072, 8.132, 17.778], [0.385, 3.652, 13.558], [2.365, 9.515, 13.457], [7.558, 10.02, 14.768], [9.55, 3.12, 20.262], [2.937, 6.152, 16.223], [3.028, 0.103, 15.735], [4.474, 4.894, 16.046], [8.349, 3.116, 15.97], [2.371, 10.057, 18.254], [10.078, 8.148, 16.221], [7.499, 6.79, 14.767], [8.599, 3.149, 13.876], [0.387, 6.758, 15.472], [8.29, 0.835, 13.861], [3.833, 4.878, 18.137]]}, "structure_after_r2SCAN": {"cell_angstrom": [10.5, 10.5, 29.0], "elements": "O O O O O Si Si O O O O O O O Si O O Si O O O Si Si Si Si O O Si O O O Si O Si O O O O O O O Si O O O Si O Si O O Si Si O O Si O Si O O Si Si O O O Si O Si O O Si O Si Hf Hf Hf Hf Hf O O O O Hf O O Hf O Hf Hf Hf O O O O Hf O Hf O O O O O O O O O O O O O O O Hf Hf O Hf O Hf O O O Hf O Hf O O O O Hf O Hf O Hf Hf Hf O O O O O O O O O Hf O O O O O O Gd Gd O O O Nb O O O Nb O Gd Nb Nb Gd O O O", "tags": "111011110011111000011110100010110000011011011000010000010010110001100001212121212122212122111222111222212211211212212212111122111111212212212211111111111111111111111111", "positions_angstrom": [[4.508, 8.854, 12.376], [2.127, 7.427, 10.159], [4.466, 6.572, 10.758], [6.349, 4.383, 5.639], [6.886, 9.097, 8.964], [2.879, 6.166, 10.838], [1.762, 10.414, 14.541], [2.402, 6.032, 12.359], [3.03, 7.819, 5.992], [0.044, 4.913, 8.37], [10.444, 0.431, 9.666], [8.758, 4.689, 18.151], [6.876, 2.903, 12.54], [6.507, 5.245, 11.465], [3.349, 9.873, 12.001], [4.617, 9.996, 6.16], [5.6, 1.878, 5.646], [1.66, 4.864, 8.426], [2.139, 3.711, 7.394], [1.199, 1.238, 13.823], [7.041, 7.943, 11.192], [6.051, 3.664, 11.439], [2.455, 8.753, 9.32], [7.954, 4.515, 5.904], [6.088, 6.615, 10.717], [3.749, 8.804, 8.341], [10.024, 2.492, 7.325], [2.183, 3.877, 5.773], [6.242, 2.975, 9.952], [4.959, 3.397, 7.719], [8.078, 0.239, 10.685], [0.819, 2.294, 12.641], [3.728, 3.622, 5.343], [8.817, 10.15, 6.04], [9.662, 0.844, 5.308], [1.021, 2.878, 5.178], [1.15, 9.013, 8.338], [3.846, 1.953, 9.703], [6.478, 6.451, 9.158], [2.187, 6.271, 7.831], [3.846, 0.919, 12.185], [3.533, 2.239, 11.268], [5.723, 0.973, 8.118], [9.312, 8.601, 9.84], [2.662, 9.834, 10.536], [6.803, 7.678, 8.191], [1.872, 5.429, 5.364], [10.202, 9.527, 8.822], [5.679, 7.827, 7.022], [1.963, 2.524, 11.548], [5.149, 3.364, 6.091], [10.038, 2.383, 5.698], [9.385, 9.998, 7.541], [8.171, 4.303, 7.519], [5.798, 0.552, 6.536], [2.374, 4.87, 9.902], [9.48, 3.697, 8.267], [8.848, 3.365, 5.158], [9.944, 1.824, 11.874], [4.233, 8.568, 6.827], [7.816, 9.136, 10.294], [9.128, 2.797, 9.634], [7.244, 10.468, 6.157], [8.555, 5.945, 5.387], [9.135, 7.288, 6.106], [4.434, 3.504, 11.714], [5.213, 2.313, 8.888], [8.223, 7.359, 7.465], [0.26, 7.228, 6.284], [1.817, 6.752, 6.32], [8.934, 8.699, 5.305], [9.334, 1.34, 10.412], [0.938, 1.253, 23.163], [5.211, 4.772, 19.474], [3.532, 3.003, 22.078], [10.432, 8.22, 19.496], [8.781, 6.503, 22.054], [3.67, 2.999, 19.9], [2.416, 4.752, 21.782], [0.647, 9.653, 15.44], [7.661, 4.754, 21.77], [2.589, 3.025, 18.086], [4.903, 3.007, 23.551], [7.345, 9.997, 23.588], [6.197, 1.251, 23.174], [8.936, 9.938, 19.9], [3.533, 6.505, 22.075], [7.493, 3.094, 17.461], [8.779, 10.003, 22.054], [2.09, 3.0, 23.599], [6.273, 6.496, 19.758], [3.741, 8.143, 17.95], [6.262, 10.077, 19.709], [6.198, 4.753, 23.171], [10.148, 3.002, 23.53], [0.942, 4.75, 23.165], [6.57, 8.33, 13.856], [1.283, 4.561, 18.195], [8.94, 8.314, 14.354], [4.943, 1.259, 21.592], [4.943, 8.253, 21.591], [7.346, 6.503, 23.586], [2.088, 6.503, 23.591], [3.769, 9.999, 19.915], [7.662, 8.252, 21.767], [10.19, 1.256, 21.573], [6.237, 1.026, 17.539], [6.344, 5.043, 17.652], [10.19, 8.257, 21.575], [9.125, 8.255, 17.944], [3.828, 1.248, 17.942], [6.199, 8.25, 23.17], [7.657, 6.516, 18.249], [7.346, 3.004, 23.588], [0.942, 8.254, 23.162], [3.743, 6.471, 19.898], [3.531, 10.006, 22.074], [4.902, 10.006, 23.546], [8.319, 5.373, 13.609], [2.087, 10.004, 23.595], [4.736, 1.43, 16.139], [8.996, 6.55, 19.902], [5.154, 1.246, 19.497], [8.63, 1.396, 18.226], [10.149, 6.504, 23.529], [4.902, 6.504, 23.551], [1.052, 6.557, 19.66], [5.096, 8.28, 19.46], [5.681, -0.063, 15.047], [2.513, 6.472, 18.179], [6.239, 2.998, 19.38], [10.229, 4.856, 19.461], [8.779, 3.004, 22.055], [10.162, 1.173, 19.468], [2.414, 1.255, 21.78], [10.19, 4.751, 21.577], [5.74, 6.302, 15.156], [2.417, 8.257, 21.781], [4.94, 4.758, 21.592], [0.903, 9.938, 19.558], [10.146, 10.009, 23.528], [7.661, 1.252, 21.776], [6.533, 8.275, 17.963], [7.669, 10.034, 18.228], [5.759, 3.143, 16.084], [3.932, 4.466, 14.247], [3.209, 2.957, 16.2], [8.348, 9.948, 16.279], [1.168, 1.654, 18.255], [8.358, 6.687, 16.251], [4.498, 8.477, 14.465], [1.802, 5.226, 14.189], [1.098, 8.02, 17.6], [0.406, 3.628, 13.446], [2.336, 9.493, 13.311], [7.573, 9.936, 14.583], [9.591, 3.03, 20.026], [3.01, 6.125, 16.067], [3.049, 0.07, 15.565], [4.573, 4.832, 15.889], [8.439, 3.0, 15.844], [2.393, 9.986, 17.999], [10.074, 8.095, 16.067], [7.581, 6.728, 14.522], [8.606, 3.085, 13.73], [0.406, 6.685, 15.326], [8.315, 0.758, 13.662], [3.86, 4.778, 17.956]]}, "run_times": ["melt and quench of 2 cells with the learned potential PET-MAD, 64 runs (168 atoms): 2,176 to 6,065 s each on 4 vCPUs (AMD EPYC, Intel Xeon).", "r²SCAN relaxation in VASP, 128 runs (168 atoms): 936 to 8,833 s each on 16 vCPUs (AMD EPYC, Intel Xeon).", "HSE06 single point in VASP, 4 runs (168 atoms): 1,689 to 2,091 s each on 16 vCPUs (AMD EPYC)."]}